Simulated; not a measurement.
{"formula": "Ti3RuO8", "space_group": "Immm", "property": "infrared spectrum", "method": {"name": "PBEsol+U (U = 3.5 eV on Ru), from the harmonic vibrations at Γ and the Born charges", "program": "dft", "known_error": "In our tests of r²SCAN on 200 measured infrared and Raman lines of 41 crystals, half of the frequencies were within 1.6% and nine in ten within 7%, soft ones worst, but no intensity was compared with a measurement; none of those tests was on a magnet or was in PBEsol+U."}, "notes": ["By symmetry, the optical modes are 5Ag + 4B1g + 3B2g + 3B3g, seen in Raman spectra alone; 6B1u + 5B2u + 6B3u, seen in infrared spectra alone; and Au, seen in neither.", "The lines are at their harmonic, transverse frequencies, and a negative one is imaginary. Stability away from Γ wasn't calculated. Intensities are areas, averaged over directions and for a mole of the formula as it's written. A relative one has the largest as 100, and is null where symmetry forbids the line. Brackets give the direction of the field that is absorbed. Only the main shares of the kinetic energy are given. A line with no motion named may still stretch bonds.", "HSE06, or a U, can also open a gap in a crystal that is really a metal, and an insulator's response then doesn't apply to it.", "The remaining notes are on the crystal's structure and ground state.", "Without a U, r²SCAN can turn an insulating oxide or halide with moments into a metal.", "r²SCAN can give a metal moments that are too large, or that the real one lacks, and can choose the wrong order."], "caution": "Some of these results are doubtful; see the notes after them.", "values": {"infrared_active_lines": 17, "strongest_line_cm-1": null, "as_calculated_for_the_unstable_structure": {"strongest_line_cm-1": 141, "its_intensity_km_per_mol": 4705, "total_intensity_km_per_mol": 28985, "highest_polar_longitudinal_frequency_cm-1": 767, "lines": [{"frequency_cm-1": -38, "symmetry": "B3u (∥ a)", "relative_intensity": 91, "raman_active": false, "kinetic_energy": "Ti 73%, O 18%", "motion": "stretches Ti–O"}, {"frequency_cm-1": 81, "symmetry": "B1g", "relative_intensity": null, "raman_active": true, "kinetic_energy": "Ti 94%"}, {"frequency_cm-1": 98, "symmetry": "B1u (∥ c)", "relative_intensity": 62, "raman_active": false, "kinetic_energy": "Ti 62%, Ru 25%"}, {"frequency_cm-1": 133, "symmetry": "B3g", "relative_intensity": null, "raman_active": true, "kinetic_energy": "O 100%"}, {"frequency_cm-1": 141, "symmetry": "B2u (∥ b)", "relative_intensity": 100, "raman_active": false, "kinetic_energy": "Ti 60%, O 39%", "motion": "stretches Ti–O"}, {"frequency_cm-1": 152, "symmetry": "B1g", "relative_intensity": null, "raman_active": true, "kinetic_energy": "O 94%"}, {"frequency_cm-1": 213, "symmetry": "B1u (∥ c)", "relative_intensity": 30, "raman_active": false, "kinetic_energy": "O 87%"}, {"frequency_cm-1": 217, "symmetry": "B3u (∥ a)", "relative_intensity": 97, "raman_active": false, "kinetic_energy": "Ti 64%, O 34%"}, {"frequency_cm-1": 253, "symmetry": "B2g", "relative_intensity": null, "raman_active": true, "kinetic_energy": "Ti 98%"}, {"frequency_cm-1": 268, "symmetry": "B3g", "relative_intensity": null, "raman_active": true, "kinetic_energy": "O 100%"}, {"frequency_cm-1": 275, "symmetry": "Au", "relative_intensity": null, "raman_active": false, "kinetic_energy": "O 100%"}, {"frequency_cm-1": 276, "symmetry": "B2u (∥ b)", "relative_intensity": 16, "raman_active": false, "kinetic_energy": "Ru 57%, O 32%"}, {"frequency_cm-1": 293, "symmetry": "B3u (∥ a)", "relative_intensity": 22, "raman_active": false, "kinetic_energy": "O 48%, Ru 40%"}, {"frequency_cm-1": 300, "symmetry": "B1u (∥ c)", "relative_intensity": 27, "raman_active": false, "kinetic_energy": "O 64%, Ti 19%, Ru 17%"}, {"frequency_cm-1": 360, "symmetry": "B1u (∥ c)", "relative_intensity": 10, "raman_active": false, "kinetic_energy": "Ti 62%, O 27%"}, {"frequency_cm-1": 366, "symmetry": "B2u (∥ b)", "relative_intensity": 5, "raman_active": false, "kinetic_energy": "Ti 60%, O 31%"}, {"frequency_cm-1": 402, "symmetry": "B3g", "relative_intensity": null, "raman_active": true, "kinetic_energy": "O 100%"}, {"frequency_cm-1": 414, "symmetry": "B1g", "relative_intensity": null, "raman_active": true, "kinetic_energy": "O 100%", "motion": "stretches Ti–O"}, {"frequency_cm-1": 429, "symmetry": "B3u (∥ a)", "relative_intensity": 12, "raman_active": false, "kinetic_energy": "O 95%", "motion": "stretches Ti–O"}, {"frequency_cm-1": 437, "symmetry": "B2u (∥ b)", "relative_intensity": 80, "raman_active": false, "kinetic_energy": "O 80%, Ti 20%", "motion": "stretches Ti–O and Ru–O"}, {"frequency_cm-1": 449, "symmetry": "B1g", "relative_intensity": null, "raman_active": true, "kinetic_energy": "O 100%", "motion": "stretches Ti–O"}, {"frequency_cm-1": 453, "symmetry": "Ag", "relative_intensity": null, "raman_active": true, "kinetic_energy": "Ti 95%"}, {"frequency_cm-1": 468, "symmetry": "B3u (∥ a)", "relative_intensity": 1, "raman_active": false, "kinetic_energy": "O 75%, Ru 20%", "motion": "stretches Ru–O and Ti–O"}, {"frequency_cm-1": 474, "symmetry": "B1u (∥ c)", "relative_intensity": 1, "raman_active": false, "kinetic_energy": "O 96%"}, {"frequency_cm-1": 476, "symmetry": "B2g", "relative_intensity": null, "raman_active": true, "kinetic_energy": "O 100%", "motion": "stretches Ti–O"}, {"frequency_cm-1": 493, "symmetry": "Ag", "relative_intensity": null, "raman_active": true, "kinetic_energy": "O 98%"}, {"frequency_cm-1": 502, "symmetry": "B2u (∥ b)", "relative_intensity": 2, "raman_active": false, "kinetic_energy": "O 84%", "motion": "stretches Ti–O"}, {"frequency_cm-1": 538, "symmetry": "B1u (∥ c)", "relative_intensity": 61, "raman_active": false, "kinetic_energy": "O 79%", "motion": "stretches Ru–O and Ti–O"}, {"frequency_cm-1": 551, "symmetry": "B2g", "relative_intensity": null, "raman_active": true, "kinetic_energy": "O 98%", "motion": "stretches Ru–O and Ti–O"}, {"frequency_cm-1": 594, "symmetry": "Ag", "relative_intensity": null, "raman_active": true, "kinetic_energy": "O 100%", "motion": "stretches Ti–O"}, {"frequency_cm-1": 683, "symmetry": "B3u (∥ a)", "relative_intensity": 0, "raman_active": false, "kinetic_energy": "O 95%", "motion": "stretches Ti–O"}, {"frequency_cm-1": 696, "symmetry": "Ag", "relative_intensity": null, "raman_active": true, "kinetic_energy": "O 98%", "motion": "stretches Ti–O and Ru–O"}, {"frequency_cm-1": 786, "symmetry": "Ag", "relative_intensity": null, "raman_active": true, "kinetic_energy": "O 100%", "motion": "stretches Ti–O"}]}}, "structure": {"cell": {"a": 5.95, "b": 6.478, "c": 6.536}, "sites": [["Ti", "2a", 0, 0, 0], ["Ti", "4f", 0.2461, 0.5, 0], ["Ru", "2b", 0, 0.5, 0.5], ["O", "4g", 0, 0.3064, 0], ["O", "4h", 0, 0.1983, 0.5], ["O", "8m", 0.2426, 0, 0.1994]], "relaxed_in": "r²SCAN", "starting_structure": "an ordered model of a disordered alloy, made by putting other elements into a structure from the Materials Project or the Crystallography Open Database and relaxing it with the learned potential PET-OMat"}, "ground_state": {"method": "r²SCAN", "program": "dft", "energy_above_hull_meV_per_atom": 46, "magnetic_order": "antiferromagnetic"}, "notes_on_the_results": {"notes": ["In r²SCAN the gap is under 0.3 eV, so the crystal was relaxed again in PBEsol+U, with a U of 3.5 eV on Ru. These results are for that crystal, and the structure that is given is the one from which it began. The new cell is 0.7% smaller, and its gap on the k-mesh is 0.81 eV.", "The second strongest line, at 217 cm⁻¹, is 97% as strong as the strongest, so a small error could make them change places. No line or strength counts as a value, since the structure is unstable.", "The Born charges, as means over directions and each element's atoms, are 7.01 for Ti, 5.01 for Ru and −3.26 for O.", "An imaginary frequency means that in PBEsol+U the crystal would distort along that vibration. Moving the atoms along the vibration at 38i cm⁻¹ would lower the space group to Imm2.", "The crystal has no gap in r²SCAN, and a separate run found one of 1.50 eV in HSE06.", "The remaining notes are on the crystal's structure and ground state.", "The ground state leaves out spin–orbit coupling, which is strong on Ru, and can change or remove the moments, and with them the order and any gap."]}, "run_times": {"this_property": ["r²SCAN+U single point (24 atoms, 36 k-points, spin-polarised): 11 s on 4 vCPUs (AMD EPYC).", "r²SCAN+U single point, 2 runs (24 atoms, spin-polarised): 9 s (160 k-points) and 22 s (192 k-points) on 16 vCPUs.", "r²SCAN+U relaxation (24 atoms, 96 k-points, spin-polarised, 5 steps): 12 s on 16 vCPUs (AMD EPYC).", "PBEsol+U single point, 4 runs (24 atoms, spin-polarised): from 6 s (24 k-points, light settings) to 9 s (36 k-points) on 4 vCPUs (AMD EPYC), summing to 30 s.", "PBEsol+U single point (24 atoms, 160 k-points, spin-polarised): 6 s on 16 vCPUs (AMD EPYC).", "PBEsol+U search for the lowest filling of the orbitals, 2 runs (24 atoms, 3×3×3 k-mesh, spin-polarised, light settings): 7 to 49 s each on 4 vCPUs (AMD EPYC).", "PBEsol+U relaxation (24 atoms, 36 k-points, spin-polarised, 6 steps): 9 s on 16 vCPUs (AMD EPYC).", "PBEsol+U single point with band energies, 2 runs (24 atoms, 160 k-points, spin-polarised): 10 s (bands at 12 k-points) and 17 s (bands at 92 k-points) on 16 vCPUs (AMD EPYC).", "PBEsol+U DFPT Γ-point phonons, permittivity and Born charges with their ground state (24 atoms, 96 k-points, 384-point k-mesh for the field's response in a reduced basis, spin-polarised): 30 min on 16 vCPUs (AMD EPYC).", "Together these used 8.4 vCPU-hours."]}}